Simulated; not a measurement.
{"formula": "K3CrF6", "space_group": "Fm-3m", "property": "phonon spectrum", "method": {"name": "harmonic phonons by finite displacements in r²SCAN+U", "program": "Our DFT code for the forces and phonopy 4.13 for the interpolation, with our own scripts for the force constants and sums", "known_error": "In our tests of r²SCAN, 11 of 136 crystals with a measured structure had an imaginary mode, and in 7 crystals whose lowest mode was at 20i to 73i cm⁻¹, VASP's lay within 9 cm⁻¹ of it."}, "notes": ["The force constants are from frozen waves at 8 distinct wavevectors, on a superlattice that is at least 24 Å across.", "The LO–TO splitting is from Born charges and ε∞ found by perturbation theory in our DFT code with PBEsol+U, on the crystal as relaxed in PBEsol+U, with a U of 2.8 eV on Cr, so the longitudinal modes and the highest frequency are less sure than the rest.", "The optical frequencies at Γ are without the shift of the longitudinal modes.", "The zone's boundary is listed only where a wave doubles the cell.", "The dispersion's lines are in the reciprocal axes of the conventional cell, and run from Γ up to the wave that doubles the primitive cell. At ζ = 0 the longitudinal modes have their shift for that direction.", "A negative frequency is an imaginary one.", "The remaining notes are on the crystal's structure and ground state.", "In our tests on five chlorides and bromides, the gap in r²SCAN with a U was up to 1.5 eV too narrow. We have tested no fluoride, whose gap may be several eV too narrow.", "r²SCAN+U can choose the wrong magnetic order, or give one to a crystal that really has none."], "caution": "Some of these results are doubtful; see the notes after them.", "structure": {"cell": {"a": 8.725}, "sites": [["K", "4a", 0, 0, 0], ["K", "8c", 0.25, 0.25, 0.25], ["Cr", "4b", 0.5, 0.5, 0.5], ["F", "24e", 0.2815, 0, 0]], "relaxed_in": "r²SCAN+U (U = 1 eV on Cr)", "starting_structure": "a calculated one from the Materials Cloud three-dimensional crystals database, as copied in the data set Massive Atomic Diversity"}, "values": {"has_imaginary_modes": true, "most_imaginary_frequency_cm-1": -93, "most_imaginary_at": "Γ", "highest_frequency_cm-1": 612, "optical_frequencies_at_gamma_cm-1": [-93, -93, -93, 38, 38, 38, 57, 57, 57, 159, 159, 159, 190, 190, 190, 237, 237, 237, 310, 310, 310, 475, 475, 546, 546, 546, 568], "highest_longitudinal_frequency_at_gamma_cm-1": 611, "frequencies_at_zone_boundary_cm-1": {"X": [-92, -63, -63, -35, -35, 39, 48, 48, 82, 82, 86, 118, 166, 170, 170, 187, 187, 188, 214, 214, 246, 314, 314, 326, 475, 509, 549, 549, 560, 565], "L": [-82, -78, -78, 47, 47, 52, 52, 63, 80, 82, 82, 125, 154, 172, 172, 190, 190, 196, 225, 225, 249, 296, 296, 308, 480, 480, 544, 544, 570, 611]}, "dispersion_cm-1": {"(ζ, 0, 0)": {"ζ = 0": [-93, -93, -93, 0, 0, 0, 38, 38, 57, 57, 57, 116, 159, 159, 159, 190, 190, 214, 237, 237, 237, 310, 310, 311, 475, 475, 546, 546, 568, 611], "ζ = 1/2": [-92, -80, -80, -22, -22, 40, 40, 49, 72, 72, 87, 135, 162, 163, 163, 189, 189, 196, 227, 227, 241, 305, 312, 312, 475, 486, 547, 547, 568, 596], "ζ = 1": [-92, -63, -63, -35, -35, 39, 48, 48, 82, 82, 86, 118, 166, 170, 170, 187, 187, 188, 214, 214, 246, 314, 314, 326, 475, 509, 549, 549, 560, 565]}, "(ζ, ζ, 0)": {"ζ = 0": [-93, -93, -93, 0, 0, 0, 38, 38, 57, 57, 57, 116, 159, 159, 159, 190, 190, 214, 237, 237, 237, 310, 310, 311, 475, 475, 546, 546, 568, 611], "ζ = 1/2": [-81, -79, -78, 12, 41, 47, 49, 65, 75, 81, 84, 122, 160, 164, 172, 188, 191, 197, 225, 232, 234, 296, 305, 317, 480, 482, 544, 551, 568, 599], "ζ = 1": [-92, -63, -63, -35, -35, 39, 48, 48, 82, 82, 86, 118, 166, 170, 170, 187, 187, 188, 214, 214, 246, 314, 314, 326, 475, 509, 549, 549, 560, 565]}, "(ζ, ζ, ζ)": {"ζ = 0": [-93, -93, -93, 0, 0, 0, 38, 38, 57, 57, 57, 116, 159, 159, 159, 190, 190, 214, 237, 237, 237, 310, 310, 311, 475, 475, 546, 546, 568, 611], "ζ = 1/4": [-88, -86, -86, 41, 41, 46, 46, 46, 65, 65, 76, 113, 156, 164, 164, 191, 191, 207, 231, 231, 243, 303, 303, 309, 477, 477, 545, 545, 569, 612], "ζ = 1/2": [-82, -78, -78, 47, 47, 52, 52, 63, 80, 82, 82, 125, 154, 172, 172, 190, 190, 196, 225, 225, 249, 296, 296, 308, 480, 480, 544, 544, 570, 611]}}, "density_of_states": {"bin_width_cm-1": 40, "percent_of_modes": [5, 15, 9, 3, 18, 9, 1, 9, 1, 0, 0, 4, 3, 7, 5, 1], "percent_imaginary": 11.3}, "mean_frequency_cm-1": null, "zero_point_energy_meV_per_atom": null, "vibrational_entropy_J_per_K_mol_atoms": null, "isochoric_heat_capacity_J_per_K_mol_atoms": null}, "ground_state": {"method": "r²SCAN+U", "program": "our DFT code", "energy_above_hull_meV_per_atom": 28, "magnetic_order": "ferromagnetic", "kind_of_order_is_decided_in_this_method": false}, "notes_on_the_results": {"notes": ["There are imaginary modes at 8 of the 8 wavevectors that were calculated. The lowest calculated mode is 93i cm⁻¹ at Γ. It has 100% of its kinetic energy on F. F moves furthest. So the crystal would distort at 0 K, unless zero-point motion prevents it. Heat can make such a structure stable, which harmonic phonons can't show.", "The sums over the modes don't count as values, since they need every mode to be real. With every imaginary mode, which is 11.3% of all, taken as a real one of the same size, the sums over the zone give a mean frequency of 224 cm⁻¹, a zero-point energy of 41.6 meV per atom, and at 298 K an entropy of 33.8 and a heat capacity of 21.8 J/(K·mol of atoms). The lowest gap in the spectrum runs from 135 to 154 cm⁻¹.", "The forces are those of its calculated ferromagnetic order at 0 K.", "The remaining notes are on the crystal's structure and ground state.", "The crystal lies 28 meV per atom above another structure of this formula, one built by analogy with a form of Na₃CrF₆, in space group P2_1/c.", "The magnetic order is undecided, since the lowest states are too close to rank with confidence."]}, "run_times": {"this_property": ["Our DFT code, r²SCAN+U single point, 5 runs (10 atoms, 4×4×4 k-mesh, spin-polarised): 11 to 28 s each on 4 vCPUs (AMD EPYC), summing to 1.8 min.", "Our DFT code, r²SCAN+U single point, 35 runs (spin-polarised): from 14 s (20 atoms, 32 k-points) to 35 s (40 atoms, 16 k-points) on 16 vCPUs (AMD EPYC), summing to 16 min.", "Our DFT code, PBEsol+U single point, 2 runs (10 atoms, spin-polarised): 6 s (4×4×4 k-mesh) and 9 s (6×6×6 k-mesh) on 4 vCPUs (AMD EPYC).", "Our DFT code, PBEsol+U relaxation (10 atoms, 4×4×4 k-mesh, spin-polarised, 4 steps): 9 s on 4 vCPUs (AMD EPYC).", "Our DFT code, PBEsol+U single point with band energies, 3 runs (10 atoms, 6×6×6 k-mesh, spin-polarised): from 10 s (bands at 12 k-points) to 15 s (bands at 32 k-points) on 4 vCPUs (AMD EPYC), summing to 36 s.", "Our DFT code, PBEsol+U DFPT permittivity and Born charges with their ground state (10 atoms, 4×4×4 k-mesh, further k-points of its own for the field's response, spin-polarised): 24 s on 4 vCPUs (AMD EPYC).", "phonopy, phonon spectrum and thermal properties from given force constants (10 atoms): 3 s on 4 vCPUs (Intel Xeon).", "phonopy, phonon density of states from given force constants (10 atoms): 7 s on 4 vCPUs (Intel Xeon).", "phonopy, phonon dispersion from given force constants (10 atoms): 2 s on 4 vCPUs (Intel Xeon).", "Together these used 4.5 vCPU-hours."]}}